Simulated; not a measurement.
{"formula": "Ni2FeGe", "space_group": "P2_1/m", "property": "band gap", "method": {"name": "HSE06, without phonons or spin–orbit coupling", "program": "dft", "known_error": "In our tests HSE06 closed several narrow gaps, of up to 0.3 eV, and an optical one of 0.75 eV. A zero can also be false where the real crystal has a lower symmetry."}, "notes": ["The remaining notes are on the crystal's structure and ground state.", "r²SCAN puts the magnetic metals Cr, Fe and Co too low in energy beside many of their compounds, so one that has been made can seem unstable, most of all where that element is among its competing phases.", "r²SCAN can give a metal moments that are too large, or that the real one lacks, and can choose the wrong order."], "values": {"band_gap_eV": 0.0}, "structure": {"cell": {"a": 4.429, "b": 4.111, "c": 5.063, "beta": 90.5}, "sites": [["Ni", "2e", 0.1561, 0.25, 0.2376], ["Ni", "2e", 0.6669, 0.25, 0.5009], ["Fe", "2e", 0.6565, 0.25, 0.9982], ["Ge", "2e", 0.1684, 0.25, 0.7257]], "relaxed_in": "r²SCAN", "starting_structure": "a calculated one from the Alexandria database"}, "ground_state": {"method": "r²SCAN", "program": "dft", "energy_above_hull_meV_per_atom": 67, "band_gap_eV": 0.0, "magnetic_order": "antiferromagnetic"}, "notes_on_the_results": {"notes": ["The remaining notes are on the crystal's structure and ground state.", "Another structure of this formula, one built by analogy with a form of Co₂FeGe, in space group Fm-3m, lies 6 meV per atom below the crystal."]}, "run_times": {"this_property": ["HSE06 single point with band energies (16 atoms, 96 k-points, bands at 13 k-points, spin-polarised): 2.4 min on 16 vCPUs (Intel Xeon).", "HSE06 single point (16 atoms, 96 k-points, spin-polarised): 66 s on 16 vCPUs (Intel Xeon).", "Together these used 56 vCPU-minutes."]}}